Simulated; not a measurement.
{"material": "amorphous SiO₂/largely crystalline HfO₂ with an oxide layer of Pm, at 10.9×10¹⁴ cations/cm²", "family": "thinner and thicker dipole layers between amorphous silica and largely crystalline hafnia", "design": {"dopant": "Pm", "codopant": null, "share": 50, "cations": 12}, "added_cations_1e14_per_cm2": {"Pm": 10.88}, "method": "Learned potentials made this structure. NEP89 quenched the two films, and PET-MAD relaxed them, and then, with every mass set to 25 u, melted the middle of the stack at 5000 K, held it at 3200 K for 4.5 ps, cooled it to 1400 K in 9 ps and then to 100 K, and relaxed it. r²SCAN in our DFT code at 500 eV (PAW, Γ point, dipole correction) then relaxed it for up to 12 steps, towards 0.12 eV/Å. Atoms tagged 0 stayed where the potentials put them, and those tagged 2 moved as one body. The undoped stacks' and crystalline oxides' values were calculated beforehand in our DFT code, with the same PAW files. A threshold shift is the vacuum step of a blank, which is the same stack with a layer of HfO₂, less this stack's. The learned potential is poor for open 4f shells, so it melted La in place of Pm, and only the DFT relaxation tells the two apart. There Pm is trivalent, with its 4f electrons held in the core, so their levels are left out of the gap. The blank's layer has as many cations as this one. What HSE06 adds to the blank is taken from a blank with eight. No cell was tested for whether bonds still join the silica to the hafnia.", "check_against_measurements": "At this dose the method failed its check. With La, Al and Y, mean shifts from the blank were 0.37 V off, where predicting no shift gives 0.29, though the three came out in the measured order. From the stack with no layer, which wasn't the check's zero, they were 0.20 V off. The measured values were interpolated or scaled from other doses, and the other elements and quantities are unchecked at this one. No measured shift was compared for Pm.", "limits": "There is no silicon channel, gate metal or fixed charge, and the layer was put at the interface by hand. The potentials have no explicit long-range electrostatics. PET-MAD's energies favour large dipoles more than r²SCAN's do, so it probably exaggerates differences between layers. The slab's free faces can set its gap. The melt's height is fixed by an assumed volume for each oxide, which the added thickness mostly repeats.", "note": "This is one small glass. Its step scatters from glass to glass by 0.6 to 1.2 V, depending on the layer, so only the mean of many is a prediction. A state's shares are as our DFT code divides it among the atoms, and another division would give other shares.", "caution": "Some of these results are doubtful; see the notes after them.", "zero_of_the_shifts": "The blank only adds HfO₂ to HfO₂, which should shift nothing, yet its vacuum step lies 0.41 ± 0.05 V from that of the stack with no layer, for an unknown cause. So the zero of these shifts is unsure by about that much, and those from the blank were mostly more negative than the measured ones.", "threshold_shift_of_all_cells_V": {"mean": -0.833, "standard_error": 0.078, "cells": 128, "mean_from_the_stack_with_no_layer": -0.423}, "r2SCAN": {"vacuum_step_hafnia_less_silica_eV": -0.533, "slab_gap_eV": 3.853, "highest_filled_state_shares": {"O": 0.95, "Si": 0.0, "Hf": 0.02, "Pm": 0.04}, "lowest_empty_state_shares": {"O": 0.61, "Si": 0.07, "Hf": 0.05, "Pm": 0.27}, "threshold_shift_V": -1.075, "largest_force_left_eV_per_angstrom": 0.181, "dopants": {"Pm": {"effective_coordination_number": 5.76, "oxygen_bond_angstrom": 2.373, "share_of_its_oxygens_on_Si": 0.43, "share_of_its_oxygens_on_Hf": 0.55}}, "Si_O_Si_bridges": 40, "oxygens_on_one_Si": 16, "O_O_bonds": 0}, "structure_from_the_learned_potentials": {"cell_angstrom": [10.5, 10.5, 31.0], "elements": "O Si O O O O Si O O O Si O O O Si O O Si O Si O Si O O O Si O Si Si O Si Si O O O O Si O O O O O Si O O O O O Si Si Si Si O O O O O O O O Si O O Si Si Si O O Si O Si O Hf O O O Hf Hf Hf O O O Hf Hf O O O Hf Hf O O Hf O O O O Hf O O Hf Hf Hf O O O O O O Hf O Hf O O O O O Hf O Hf Hf O Hf O Hf O O O O O O Hf O Hf O O O O O Hf Hf O O O O O O Pm Pm O Pm Pm O O O O O O O Pm Pm O Pm Pm O O Pm O O O O Pm O Pm Pm", "tags": "101011110110010110111010100010111101110000100001001010100100000101101100222222211122122112121111122112221122211121212121212121212211221212111211111111111111111111111111111111", "positions_angstrom": [[4.714, 9.266, 18.274], [9.276, 6.598, 8.807], [1.453, 10.061, 10.25], [2.996, 5.014, 5.09], [9.053, 2.985, 10.12], [9.274, 4.973, 12.778], [0.357, 4.584, 12.758], [3.462, 2.872, 12.953], [1.563, 6.036, 6.821], [8.828, 6.323, 10.346], [8.22, 9.354, 15.292], [9.256, 2.443, 7.375], [2.486, 1.594, 8.815], [5.258, 9.576, 15.853], [8.118, 1.306, 7.264], [9.372, 0.345, 9.959], [1.47, 6.766, 15.832], [5.619, 5.34, 8.361], [3.592, 0.899, 11.117], [2.81, 0.353, 9.819], [10.199, 10.183, 12.288], [3.418, 9.474, 7.344], [4.35, 5.336, 12.268], [8.483, 7.932, 8.289], [5.652, 7.662, 11.722], [4.455, 5.193, 5.793], [5.246, 6.572, 5.431], [1.819, 4.564, 6.158], [10.454, 2.921, 15.234], [4.248, 5.209, 7.451], [4.191, 4.249, 13.448], [0.191, 3.209, 10.19], [1.16, 5.84, 13.411], [6.946, 5.395, 11.946], [0.328, 7.123, 8.754], [7.46, 7.883, 15.454], [0.227, 0.341, 10.942], [0.695, 4.388, 11.187], [0.644, 3.569, 8.662], [4.739, 2.2, 7.507], [10.146, 8.079, 6.38], [4.772, 8.794, 6.769], [8.413, 6.062, 11.921], [6.522, 4.073, 7.842], [7.016, 1.912, 6.23], [3.622, 9.763, 8.947], [6.17, 6.789, 7.889], [7.459, 1.278, 11.425], [5.922, 2.996, 6.751], [5.887, 7.631, 6.516], [8.215, 1.568, 10.051], [8.675, 8.676, 6.863], [5.563, 3.898, 14.203], [8.685, 10.321, 6.912], [0.741, 1.888, 10.941], [0.257, 4.085, 6.055], [2.465, 3.141, 6.679], [0.899, 1.667, 15.633], [2.119, 8.528, 7.198], [7.323, 1.287, 8.678], [10.026, 3.853, 7.508], [3.101, 0.407, 6.611], [5.366, 3.873, 5.491], [2.308, 6.364, 14.519], [0.922, 7.451, 7.26], [5.547, 6.078, 11.44], [8.865, 2.605, 15.394], [9.201, 5.213, 7.908], [3.742, 1.269, 12.702], [5.357, 5.482, 9.928], [3.167, 1.871, 7.359], [7.318, 8.254, 6.026], [9.682, 2.386, 24.38], [8.327, 9.39, 25.841], [3.077, 5.885, 25.85], [8.327, 5.885, 25.842], [9.695, 5.884, 24.373], [7.026, 4.133, 25.479], [9.695, 9.387, 24.372], [4.151, 5.823, 22.269], [1.805, 9.082, 21.883], [6.931, 9.847, 21.562], [1.78, 7.635, 25.48], [7.032, 7.636, 25.472], [9.483, 5.928, 22.268], [8.269, 0.65, 23.89], [5.877, 2.388, 25.908], [8.29, 4.118, 21.656], [3.427, 7.672, 21.724], [3.019, 4.128, 23.899], [4.121, 0.554, 20.145], [1.772, 0.638, 25.487], [0.022, 2.07, 18.319], [1.679, 2.374, 21.933], [6.156, 2.001, 16.145], [5.789, 6.435, 17.253], [6.291, 8.318, 17.149], [0.625, 2.386, 25.91], [5.548, 4.133, 24.095], [2.839, 0.665, 21.805], [2.682, 4.216, 21.679], [4.443, 5.886, 24.378], [0.299, 4.133, 24.097], [5.887, 5.891, 25.9], [7.139, 8.509, 19.018], [9.54, 2.38, 22.236], [3.031, 7.638, 23.896], [5.547, 0.64, 24.096], [4.431, 2.387, 24.387], [4.275, 2.4, 18.084], [8.285, 0.739, 21.778], [1.459, 3.918, 19.915], [5.888, 9.384, 25.902], [4.273, 9.528, 22.234], [5.558, 7.637, 24.084], [7.019, 2.374, 21.317], [7.026, 0.638, 25.479], [9.189, 3.666, 19.979], [4.442, 9.387, 24.38], [0.387, 7.696, 21.814], [3.068, 2.389, 25.868], [2.633, 9.774, 18.795], [8.27, 4.127, 23.891], [5.286, 2.422, 20.093], [0.636, 5.889, 25.904], [9.178, 0.737, 20.03], [3.076, 9.389, 25.852], [4.232, 2.244, 22.137], [0.299, 0.64, 24.096], [3.018, 0.649, 23.901], [5.077, 0.732, 17.225], [2.892, 7.894, 19.687], [1.774, 4.133, 25.486], [8.319, 2.388, 25.859], [1.768, 6.216, 21.569], [0.31, 7.636, 24.087], [2.99, 0.407, 17.105], [8.282, 7.638, 23.886], [5.605, 9.612, 20.138], [0.254, 2.309, 20.364], [9.51, 9.317, 22.293], [0.635, 9.383, 25.903], [9.696, 6.978, 17.495], [6.384, 3.736, 18.8], [6.333, 0.863, 18.919], [2.895, 0.196, 13.575], [7.697, 7.56, 21.593], [1.519, 9.952, 15.321], [3.303, 5.025, 14.632], [9.617, 6.473, 15.435], [4.911, 9.023, 13.663], [1.213, 8.965, 17.731], [4.092, 4.026, 20.303], [3.074, 7.702, 14.068], [0.394, 3.265, 13.667], [0.289, 4.216, 16.165], [3.171, 5.051, 17.697], [1.614, 0.582, 19.997], [1.328, 6.404, 18.369], [5.25, 5.811, 19.512], [7.614, 10.102, 13.98], [9.476, 9.231, 18.48], [7.116, 2.089, 13.873], [10.025, 7.693, 20.091], [6.976, 5.443, 21.082], [8.246, 2.367, 18.083], [7.843, 10.006, 16.758], [5.329, 7.73, 20.808], [5.258, 0.876, 13.122], [8.594, 7.416, 12.748], [1.986, 2.872, 17.593], [9.807, 9.039, 15.264], [5.089, 4.251, 16.619], [8.108, 9.387, 11.753]]}, "structure_after_r2SCAN": {"cell_angstrom": [10.5, 10.5, 31.0], "elements": "O Si O O O O Si O O O Si O O O Si O O Si O Si O Si O O O Si O Si Si O Si Si O O O O Si O O O O O Si O O O O O Si Si Si Si O O O O O O O O Si O O Si Si Si O O Si O Si O Hf O O O Hf Hf Hf O O O Hf Hf O O O Hf Hf O O Hf O O O O Hf O O Hf Hf Hf O O O O O O Hf O Hf O O O O O Hf O Hf Hf O Hf O Hf O O O O O O Hf O Hf O O O O O Hf Hf O O O O O O Pm Pm O Pm Pm O O O O O O O Pm Pm O Pm Pm O O Pm O O O O Pm O Pm Pm", "tags": "101011110110010110111010100010111101110000100001001010100100000101101100222222211122122112121111122112221122211121212121212121212211221212111211111111111111111111111111111111", "positions_angstrom": [[4.274, 8.633, 17.903], [9.276, 6.598, 8.807], [1.404, 10.012, 10.177], [2.996, 5.014, 5.09], [9.02, 2.894, 10.113], [9.082, 4.932, 12.714], [0.144, 4.475, 12.724], [3.193, 2.684, 13.005], [1.563, 6.036, 6.821], [8.753, 6.253, 10.297], [8.002, 9.118, 15.213], [9.256, 2.443, 7.375], [2.486, 1.594, 8.815], [5.137, 9.061, 15.573], [8.118, 1.306, 7.264], [9.311, 0.251, 10.05], [1.249, 6.419, 15.84], [5.619, 5.34, 8.361], [3.524, 0.873, 11.075], [2.762, 0.33, 9.789], [10.3, 10.164, 12.348], [3.418, 9.474, 7.344], [4.171, 5.042, 12.149], [8.483, 7.932, 8.289], [5.275, 7.482, 11.782], [4.455, 5.193, 5.793], [5.246, 6.572, 5.431], [1.819, 4.564, 6.158], [10.182, 2.692, 15.148], [4.248, 5.209, 7.451], [4.0, 4.051, 13.398], [0.149, 3.156, 10.168], [0.933, 5.706, 13.415], [6.773, 5.299, 11.842], [0.328, 7.123, 8.754], [7.348, 7.618, 15.491], [0.227, 0.293, 10.946], [0.582, 4.337, 11.178], [0.644, 3.569, 8.662], [4.739, 2.2, 7.507], [10.146, 8.079, 6.38], [4.772, 8.794, 6.769], [8.22, 5.992, 11.829], [6.522, 4.073, 7.842], [7.016, 1.912, 6.23], [3.622, 9.763, 8.947], [6.17, 6.789, 7.889], [7.395, 1.205, 11.466], [5.922, 2.996, 6.751], [5.887, 7.631, 6.516], [8.163, 1.491, 10.094], [8.675, 8.676, 6.863], [5.371, 3.631, 14.126], [8.685, 10.321, 6.912], [0.732, 1.834, 10.89], [0.257, 4.085, 6.055], [2.465, 3.141, 6.679], [0.649, 1.411, 15.379], [2.119, 8.528, 7.198], [7.323, 1.287, 8.678], [10.026, 3.853, 7.508], [3.101, 0.407, 6.611], [5.366, 3.873, 5.491], [2.106, 6.18, 14.517], [0.922, 7.451, 7.26], [5.326, 5.927, 11.425], [8.59, 2.372, 15.275], [9.201, 5.213, 7.908], [3.532, 1.114, 12.684], [5.211, 5.451, 9.878], [3.167, 1.871, 7.359], [7.318, 8.254, 6.026], [9.114, 1.715, 23.944], [7.759, 8.719, 25.404], [2.508, 5.215, 25.414], [7.758, 5.214, 25.406], [9.126, 5.214, 23.937], [6.457, 3.462, 25.043], [9.126, 8.716, 23.935], [3.584, 5.17, 21.794], [1.268, 8.426, 21.46], [6.423, 9.153, 21.203], [1.212, 6.965, 25.044], [6.463, 6.966, 25.035], [8.942, 5.258, 21.846], [7.7, -0.021, 23.454], [5.309, 1.717, 25.472], [7.748, 3.497, 21.249], [2.872, 7.029, 21.249], [2.45, 3.457, 23.463], [3.581, -0.073, 19.699], [1.204, -0.033, 25.051], [-0.442, 1.481, 17.933], [1.154, 1.751, 21.486], [5.882, 1.505, 15.956], [5.357, 5.769, 17.071], [5.855, 7.622, 16.935], [0.056, 1.715, 25.473], [4.979, 3.463, 23.659], [2.29, 0.025, 21.366], [2.092, 3.611, 21.268], [3.874, 5.215, 23.941], [-0.27, 3.463, 23.661], [5.318, 5.22, 25.464], [6.738, 7.959, 18.684], [9.004, 1.716, 21.82], [2.463, 6.967, 23.46], [4.978, -0.031, 23.659], [3.862, 1.716, 23.95], [3.844, 1.791, 17.694], [7.734, 0.096, 21.365], [0.892, 3.352, 19.49], [5.32, 8.714, 25.465], [3.738, 8.872, 21.749], [4.989, 6.967, 23.647], [6.488, 1.727, 20.977], [6.457, -0.032, 25.043], [8.629, 3.011, 19.575], [3.874, 8.717, 23.943], [-0.165, 7.05, 21.437], [2.5, 1.718, 25.432], [2.138, 9.173, 18.328], [7.701, 3.456, 23.455], [4.791, 1.775, 19.751], [0.067, 5.219, 25.468], [8.652, 0.104, 19.62], [2.508, 8.718, 25.415], [3.735, 1.509, 21.743], [-0.27, -0.03, 23.66], [2.449, -0.021, 23.465], [4.712, 0.138, 16.9], [2.293, 7.28, 19.212], [1.205, 3.462, 25.05], [7.75, 1.717, 25.423], [1.22, 5.586, 21.076], [-0.259, 6.966, 23.651], [2.662, -0.201, 16.666], [7.714, 6.967, 23.45], [5.06, 8.981, 19.819], [-0.304, 1.678, 19.933], [8.977, 8.667, 21.877], [0.066, 8.712, 25.467], [9.375, 6.487, 17.242], [5.868, 3.141, 18.52], [5.863, 0.241, 18.615], [2.64, -0.036, 13.383], [7.226, 6.93, 21.101], [1.118, 9.731, 15.0], [3.157, 4.892, 14.541], [9.46, 6.346, 15.163], [4.502, 8.859, 13.456], [0.615, 8.776, 17.238], [3.508, 3.306, 19.947], [2.728, 7.592, 14.068], [0.086, 3.14, 13.592], [0.098, 3.881, 16.169], [2.79, 4.371, 17.484], [1.095, -0.064, 19.577], [0.843, 5.59, 18.06], [4.701, 5.074, 19.268], [7.368, 9.937, 13.94], [9.091, 8.658, 18.247], [6.833, 1.831, 13.861], [9.328, 7.038, 19.81], [6.432, 4.837, 20.747], [7.793, 1.661, 17.705], [7.894, 9.924, 16.602], [4.804, 7.067, 20.348], [5.016, 0.673, 13.132], [8.322, 7.343, 12.651], [1.615, 2.305, 17.414], [9.537, 8.712, 14.838], [4.711, 3.625, 16.471], [8.23, 9.425, 11.956]]}, "notes_on_the_results": {"known_limit": "Where our DFT code holds a lanthanide's 4f shell in the core, it uses pslibrary's PAW files with an added f projector. That projector was set by agreement with VASP, so a repeat in VASP isn't wholly independent. "}, "run_times": ["melt and quench of 2 cells with the learned potential PET-MAD, 64 runs (174 atoms): 4,081 to 6,000 s each on 4 vCPUs (AMD EPYC).", "r²SCAN relaxation in our DFT code, 128 runs (174 atoms): 169 to 997 s each on 16 vCPUs (AMD EPYC, Intel Xeon).", "HSE06 single point in our DFT code, 4 runs (174 atoms): 548 to 1,548 s each on 16 vCPUs (AMD EPYC, Intel Xeon)."]}